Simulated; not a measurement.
{"formula": "Mg17AgAl11", "space_group": "Cm", "property": "orbital make-up of the electronic states", "method": {"name": "r²SCAN, with Löwdin's projections of the states", "program": "our DFT code", "known_error": "In our tests on 61 crystals, our DFT code and VASP agreed within 0.05 eV on a centre and 1 point on a share nine times in ten, but another choice of orbitals often changes a share by 10 to 60% of itself, and typically moves a centre by 0.1 eV, or by 0.3 for an early metal's d and 0.7 for a metal's p."}, "notes": ["Our DFT code projects the states on free atoms' orbitals, made orthogonal by Löwdin's method, and our own script averages over energy, so counts and shares are approximate.", "A shell's centre is the mean energy of the middle 80% of its filled states, over all its element's atoms, and its marks are the means around their 10% and 90% points. Its count includes its share of the bonds, so a formally empty shell has one too.", "Energies are from the Fermi level, and states are counted down to −12 eV, or −17 for Al 3p. A shell may have gaps between its marks, so its centre is a mean and needn't be a level. Weight in a distant band can pull a mark far out, and the centre too.", "Densities of states are of both spins, and are converged to about 5%, except beside narrow peaks and in dips. Those at the Fermi level are averaged over about 0.1 eV, so beside a steep edge they take in its tail."], "caution": "Some of these results are doubtful; see the notes after them.", "structure": {"cell": {"a": 10.454, "b": 14.746, "c": 9.041, "beta": 125.25}, "sites": [["Mg", "2a", 0, 0, 0], ["Mg", "2a", 0.0017, 0, 0.6548], ["Mg", "2a", 0.3197, 0, 0.7159], ["Mg", "2a", 0.346, 0, 0.346], ["Mg", "2a", 0.6054, 0, 0.2909], ["Mg", "4b", 0.0156, 0.3017, 0.3173], ["Mg", "4b", 0.0433, 0.3584, 0.0014], ["Mg", "4b", 0.2011, 0.1993, 0.6855], ["Mg", "4b", 0.3283, 0.3285, 0.0011], ["Mg", "4b", 0.3428, 0.3415, 0.4005], ["Mg", "4b", 0.4479, 0.1563, 0.6067], ["Ag", "2a", 0.6338, 0, 0.8241], ["Al", "2a", 0.814, 0, 0.1817], ["Al", "4b", 0.0929, 0.0924, 0.3676], ["Al", "4b", 0.1839, 0.1825, 0.1862], ["Al", "4b", 0.2274, 0.4084, 0.6368], ["Al", "4b", 0.2773, 0.0903, 0.0014], ["Al", "4b", 0.4984, 0.3172, 0.8147]], "relaxed_in": "r²SCAN", "starting_structure": "a calculated one from the Materials Project"}, "values": {"filled_shells": {"Ag 4d": {"electrons_per_atom": 9.8, "centre_eV": -5.74, "lower_mark_eV": -6.1, "upper_mark_eV": -4.9}, "Al 3p": {"electrons_per_atom": 3.1, "centre_eV": -3.18, "lower_mark_eV": -6.5, "upper_mark_eV": -0.8}}, "states_at_the_fermi_level_per_eV_per_atom": 0.32, "mean_states_per_eV_per_atom_in_ranges_from_the_fermi_level": {"−1.5 to 0 eV": 0.34, "−0.3 to 0 eV": 0.33, "0 to 0.3 eV": 0.33, "0 to 1.5 eV": 0.4}, "shares_at_the_fermi_level_percent": {"Al 3p": 37, "the rest": 63}, "states_at_the_fermi_level_per_eV_per_atom_of_its_element": {"Ag 4d": 0.043, "Al 3p": 0.31}}, "ground_state": {"method": "r²SCAN", "program": "our DFT code", "energy_above_hull_meV_per_atom": 1, "magnetic_order": "none"}, "notes_on_the_results": {"notes": ["Within 1.5 eV of the Fermi level the density of states, per eV and atom and averaged over about 0.1 eV, is highest (0.46) at +0.60 eV. Within 1.5 eV of the Fermi level it is lowest (0.26) at −0.35 eV.", "The rest of the states lies in shells that aren't named, such as most elements' outer s, or in no orbital, as between the atoms. At the Fermi level it is so large that the named shells are a poor description. Most metals' empty p shells aren't projected on, so their neighbours' counts and shares take in part of that weight."]}, "run_times": {"this_property": ["Our DFT code, r²SCAN single point with density of states (29 atoms, 5×5×5 k-mesh, 9×9×9 k-mesh for the density of states): 3.5 min on 16 vCPUs (AMD EPYC)."]}}